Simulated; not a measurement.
{"formula": "InGa14Al", "space_group": "Amm2", "property": "Bader charges", "method": {"name": "r²SCAN, with Bader's analysis of the density", "program": "our DFT code", "known_error": "In our tests on over 100 crystals, our DFT code's and VASP's mean charges of an element differed by 0.01 e in the median, and by about 0.3 e at most, in perchlorates, where our DFT code's match a calculation with all the electrons."}, "notes": ["Sites are numbered by element in the order of the structure's list, and are given only where an element's atoms differ by 0.05 e or more.", "A Bader charge is not an oxidation state: in a salt it's usually smaller, and in an alloy it also counts how the atoms share the space.", "Our own script averages the atoms' charges, and gives any maximum of the density on a bond between two like atoms of a non-metal or metalloid to those atoms.", "Electrons between the atoms, as in an electride, count as an atom's unless the density has a maximum there."], "structure": {"cell": {"a": 5.754, "b": 8.903, "c": 11.417}, "sites": [["In", "2a", 0, 0, 0], ["Ga", "2a", 0, 0, 0.254], ["Ga", "2a", 0, 0, 0.4953], ["Ga", "2b", 0.5, 0, -0.0007], ["Ga", "2b", 0.5, 0, 0.2402], ["Ga", "2b", 0.5, 0, 0.4886], ["Ga", "2b", 0.5, 0, 0.7522], ["Ga", "8f", 0.2519, 0.247, 0.3634], ["Ga", "8f", 0.2549, 0.2349, 0.6179], ["Al", "2a", 0, 0, 0.7404]], "relaxed_in": "r²SCAN", "starting_structure": "a calculated one from the Alexandria database"}, "values": {"mean_charges_e": {"In": 0.13, "Ga": -0.05, "Al": 0.59}, "charges_of_unlike_sites_e": {"Ga1": -0.02, "Ga2": -0.1, "Ga3": -0.03, "Ga4": 0.01, "Ga5": 0.0, "Ga6": -0.13, "Ga7": -0.05, "Ga8": -0.07}, "mean_basin_volumes_Å3": {"In": 21.2, "Ga": 18.3, "Al": 15.1}}, "ground_state": {"method": "r²SCAN", "program": "our DFT code", "energy_above_hull_meV_per_atom": 141, "magnetic_order": "none"}, "run_times": {"this_property": ["Our DFT code, r²SCAN single point with Bader charges (16 atoms, 720 k-points): 46 s on 16 vCPUs (AMD EPYC)."]}}